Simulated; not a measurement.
{"formula": "SrPd4F12", "space_group": "Im-3", "property": "surface energy and work function", "of": {"face": "(1 0 0)", "termination": "half a plane of Pd, with 2 F at 0.09 Å beneath it as cut"}, "method": {"name": "r²SCAN on a slab", "program": "dft"}, "notes": ["The cut leaves half of one plane on each side, and a face that ends in a whole plane can have very different values.", "The cut breaks 18.8 Pd–F (2.03 to 2.11 Å) and 6.3 Sr–F (2.61 Å) bonds per nm², for the two new faces together.", "The slab is bare and stoichiometric. A learned potential (PET-OMat) chose its cut and starting positions, from which r²SCAN relaxed it.", "The remaining notes are on the crystal's structure and ground state.", "Without a U, r²SCAN can turn an insulating oxide or halide with moments into a metal.", "r²SCAN can give a metal moments that are too large, or that the real one lacks, and can choose the wrong order."], "caution": "Some of these results are doubtful; see the notes after them.", "values": {"surface_energy_J_per_m2": null, "work_function_eV": null}, "structure": {"cell": {"a": 8.073}, "sites": [["Sr", "2a", 0, 0, 0], ["Pd", "8c", 0.25, 0.25, 0.25], ["F", "24g", 0, 0.1927, 0.2678]], "relaxed_in": "r²SCAN", "starting_structure": "a calculated one from the Alexandria database", "slab": {"atoms": 51, "thickness_A": 12.3, "surface_cell": {"a": 7.85, "b": 8.14, "gamma": 90.0}}}, "ground_state": {"method": "r²SCAN", "program": "dft", "energy_above_hull_meV_per_atom": 55, "magnetic_order": "antiferromagnetic"}, "notes_on_the_results": {"notes": ["The slab, or the cell that it's set against, may not have kept the crystal's state of spins and orbitals. So its figures are unreliable, and none is given as a value.", "The remaining notes are on the crystal's structure and ground state.", "In its magnetic order, a distortion strains the crystal by up to 2.8% and shifts atoms by up to 0.08 Å, which is averaged out in the structure that is given."], "on_the_method": {"known_error": "None applies, since it gives no value."}}, "run_times": {"this_property": ["The learned potential PET-OMat, first guess at the structure, which DFT may not use (17 atoms): 11 s on 4 vCPUs (AMD EPYC).", "The learned potential PET-OMat, screening and relaxations of candidate slabs, 3 runs (at most 96 atoms): from 61 s (1 face) to 7.7 min (7 faces) on 16 vCPUs (AMD EPYC), summing to 12 min.", "r²SCAN relaxation in a fixed cell, 5 runs (spin-polarised, cell with vacuum): from 2.4 min (34 atoms, 36 k-points, 6 steps) to 27 min (68 atoms, 24 k-points, 21 steps) on 16 vCPUs (AMD EPYC), summing to 52 min.", "r²SCAN single point, 8 runs (spin-polarised): from 52 s (17 atoms, 768 k-points) to 8.9 min (68 atoms, 40 k-points, cell with vacuum) on 16 vCPUs, summing to 28 min.", "Together these used 25 vCPU-hours.", "These runs were for 5 cuts of its faces together."]}}